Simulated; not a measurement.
{"material": "amorphous Sb₃₇Te₆₃", "family": "selector and phase-change alloys", "design": {"base": "Sb", "second": "Te", "second_percent": 63, "third": null, "third_percent": 0, "fourth": null, "fourth_percent": 0}, "nominal_atomic_percent": {"Sb": 37.0, "Te": 63.0}, "method": "One cell of this glass, which learned potentials quenched from the melt and DFT then relaxed. One cell's values scatter about the glass's. The melts were cooled under a load, which was chosen to bring six trial glasses near their measured densities. So fast a quench leaves more disorder than a real glass has, and the composition may really crystallise or unmix. VASP then calculated the cells in r²SCAN+rVV10 at one k-point, without spin. A cell counts as relaxed if no force is over 0.15 eV/Å. A learned potential proposes how the ions follow a strain or a field, and directions in which it slides are pinned. That can leave one cell's modulus a fifth too high. The moduli are Voigt's averages, an upper bound. Neighbours are counted within 0.4 Å of the sum of their covalent radii but not across four-membered rings, and their means are over the atoms. The mean bond length averages each kind of bond's median. The formation energy is from the elements' crystals and molecules, whose runs had their own cutoff and k-meshes, with no correction. The electrons' responses are plain r²SCAN's. The spectrum is of independent electrons on a finer mesh, with the empty bands raised by HSE06's shift. Tauc's line is fitted where α is 100,000 to 400,000 per cm. The index is at 1550 nm, from that spectrum alone. The index leaves out the defects' absorption, below the Tauc gap or under 0.25 eV in r²SCAN. A nearly gapless cell's index can be a fifth from the others'.", "check_against_measurements": {"summary": "Against measurements on chalcogenide films and glasses, this method's mean error, and its root-mean-square error in a change, were: density 3% low and 4% (32 cases, and 1 with no value); Young's modulus 14% low and 20% (32 cases); index 7% high and 11% (18 cases); dielectric constant κ 4% high and 24% (8 cases, and 2 with no value); Tauc gap 22% low and 29% (27 cases). Over amorphous materials of all sorts, they were 1% high and 2% for 50 bond lengths, and 1% high and 13% for 53 coordination numbers. Between like materials the Tauc gap did no better than predicting no change. There were too few cases to judge dielectric constant κ. No formation energy or thermal conductivity was compared.", "properties": {"density": {"bar": "met", "least_change_taken_as_resolved": "10%"}, "Young's modulus": {"bar": "missed, with an error in a change of 20%, against a bar of 13% and 44% for predicting no change", "least_change_taken_as_resolved": "22%"}, "refractive index": {"bar": "missed, with an error in a change of 11%, against a bar of 3.5% and 22% for predicting no change", "least_change_taken_as_resolved": "13%"}, "mean bond length": {"bar": "missed, with an error in a change of 2.7% among films, against a bar of 2% and 22% for predicting no change", "least_change_taken_as_resolved": "4%"}, "mean coordination number": {"bar": "missed, with an error in a change of 13% (15% among films), against a bar of 10% and 69% for predicting no change", "least_change_taken_as_resolved": "17%"}}, "failed": {"Tauc gap, between like materials": "an error in a change of 29%, against a bar of 9% and 24% for predicting no change"}}, "atoms_in_the_cell": {"Sb": 36, "Te": 62}, "density_g_per_cm3": 5.972, "youngs_modulus_gpa": 23.358, "mean_coordination": 2.612, "mean_bond_length_angstrom": 2.905, "formation_energy_ev_per_atom": 0.003, "refractive_index": 5.618, "tauc_gap_ev": 0.437, "bulk_modulus_gpa": 21.406, "shear_modulus_gpa": 8.86, "hse06_gap_between_levels_at_gamma_ev": 0.286, "failures": ["It gave no response to a field. Its gap in r²SCAN is under 0.25 eV, which is too narrow for a finite field."], "structure_from_the_learned_potential": {"cubic_cell_side_angstrom": 14.967, "positions_angstrom": {"Sb": [[3.086, 14.119, 0.114], [1.833, 4.799, 12.522], [13.119, 3.329, 8.079], [11.777, 5.978, 11.315], [2.183, 1.348, 3.485], [0.713, 6.143, 6.272], [14.921, 2.373, 1.127], [10.123, 12.912, 5.982], [2.872, 14.146, 5.424], [5.781, 9.012, 7.782], [9.232, 2.573, 8.959], [11.203, 6.398, 6.175], [6.045, 2.672, 4.847], [11.721, 5.772, 1.202], [2.668, 13.714, 10.351], [3.322, 10.376, 4.917], [4.996, 2.083, 12.523], [9.956, 9.932, 14.535], [4.243, 9.833, 12.206], [4.761, 6.3, 5.075], [14.365, 13.505, 8.047], [13.575, 9.456, 4.748], [7.907, 14.395, 11.502], [6.82, 13.906, 3.905], [4.238, 3.927, 1.298], [10.575, 0.483, 2.489], [3.185, 3.507, 8.913], [10.618, 9.1, 3.368], [0.811, 8.1, 14.579], [7.524, 1.453, 0.373], [11.899, 13.321, 11.543], [13.248, 9.471, 9.491], [2.333, 8.912, 9.93], [4.178, 9.625, 1.104], [13.572, 14.378, 4.215], [8.733, 8.836, 10.761]], "Te": [[0.783, 3.169, 10.478], [9.386, 14.686, 9.072], [11.994, 8.815, 11.961], [2.61, 2.236, 14.282], [1.261, 8.702, 2.574], [0.312, 12.304, 5.048], [13.317, 6.561, 4.252], [6.349, 3.767, 7.732], [4.599, 0.799, 9.88], [1.424, 0.633, 7.494], [11.653, 2.812, 10.467], [5.012, 12.156, 10.807], [0.66, 7.322, 11.512], [13.182, 2.614, 13.861], [13.606, 11.686, 13.142], [11.891, 0.167, 14.504], [10.986, 3.506, 6.174], [0.082, 14.515, 1.414], [6.379, 10.216, 14.299], [12.334, 0.076, 6.849], [10.13, 5.423, 13.72], [7.699, 3.053, 11.357], [3.479, 7.18, 14.508], [5.967, 8.044, 10.577], [4.021, 11.435, 7.453], [9.575, 6.496, 3.525], [11.502, 12.385, 3.568], [8.571, 13.866, 1.188], [8.42, 10.288, 1.94], [11.302, 9.577, 6.491], [14.065, 14.94, 10.473], [5.53, 0.118, 6.302], [9.371, 3.006, 1.99], [9.517, 6.264, 9.661], [11.979, 12.053, 0.371], [12.942, 2.903, 3.152], [0.662, 8.927, 6.669], [5.673, 14.372, 13.798], [12.183, 8.562, 0.861], [0.511, 11.048, 10.437], [3.318, 3.343, 5.259], [9.101, 0.497, 5.077], [14.885, 2.118, 5.161], [11.74, 11.81, 9.106], [4.38, 4.743, 11.178], [3.031, 6.375, 8.063], [9.036, 11.904, 12.182], [8.189, 7.557, 13.872], [13.37, 6.152, 8.387], [4.262, 12.351, 3.046], [5.709, 8.883, 4.437], [6.258, 4.246, 14.362], [9.521, 1.371, 13.008], [6.332, 5.287, 2.979], [1.378, 14.329, 12.8], [2.454, 11.229, 14.473], [7.239, 6.219, 6.859], [14.456, 5.573, 14.81], [7.708, 11.579, 5.171], [5.152, 1.357, 2.294], [8.221, 10.301, 8.283], [2.111, 6.231, 3.52]]}}, "structure_relaxed_by_dft": {"cubic_cell_side_angstrom": 15.064, "positions_angstrom": {"Sb": [[3.124, 13.815, 0.588], [1.791, 4.609, 12.587], [13.141, 3.004, 8.03], [12.017, 5.977, 11.768], [2.121, 1.525, 3.599], [0.692, 6.177, 6.361], [0.088, 2.389, 1.18], [9.96, 13.183, 6.214], [2.85, 14.339, 5.56], [5.876, 8.835, 7.849], [9.201, 2.066, 9.002], [11.459, 6.389, 6.488], [5.96, 2.799, 4.878], [11.757, 5.854, 1.522], [3.057, 13.879, 9.656], [2.902, 10.566, 4.874], [5.04, 2.05, 12.558], [10.163, 10.05, 14.754], [4.67, 9.912, 11.998], [4.609, 6.439, 4.959], [14.31, 13.544, 8.422], [13.941, 9.485, 4.58], [7.368, 13.981, 11.641], [6.949, 14.146, 3.793], [4.228, 4.052, 1.241], [10.666, 0.625, 2.446], [3.309, 3.707, 8.838], [10.168, 9.203, 3.682], [0.723, 8.206, 14.261], [7.597, 1.532, 0.253], [11.628, 13.294, 11.676], [13.677, 9.354, 9.904], [2.551, 9.277, 9.885], [4.121, 9.626, 0.977], [13.543, 14.491, 4.381], [8.957, 8.753, 10.725]], "Te": [[0.854, 3.209, 10.303], [9.124, 14.288, 9.226], [12.342, 8.782, 12.359], [2.524, 2.212, 14.085], [1.296, 8.754, 2.352], [0.137, 12.454, 5.477], [13.506, 6.549, 4.442], [6.477, 3.963, 7.627], [5.04, 0.845, 9.867], [1.482, 0.56, 7.77], [11.626, 2.435, 10.486], [5.589, 12.05, 10.339], [0.94, 7.433, 11.296], [13.162, 2.794, 14.198], [13.561, 11.947, 13.326], [11.898, 0.319, 14.699], [11.036, 3.536, 6.207], [0.224, 14.589, 1.701], [6.477, 10.281, 14.382], [12.308, 0.064, 7.112], [10.226, 5.464, 13.996], [7.725, 2.966, 11.3], [3.457, 7.377, 14.267], [6.241, 7.796, 10.655], [3.941, 11.755, 7.209], [9.662, 6.453, 3.69], [11.486, 12.607, 3.794], [8.626, 14.059, 1.235], [8.238, 10.573, 1.702], [11.625, 9.625, 6.25], [14.095, 0.135, 10.924], [5.471, 0.292, 6.323], [9.279, 3.073, 2.009], [9.86, 6.159, 9.915], [12.064, 12.178, 0.558], [13.109, 2.996, 3.139], [0.755, 9.027, 6.742], [5.551, 14.368, 13.974], [12.195, 8.714, 1.54], [0.615, 11.26, 10.671], [3.252, 3.558, 5.286], [9.043, 0.599, 5.11], [14.921, 2.605, 5.24], [11.933, 11.643, 9.336], [4.367, 4.69, 11.301], [3.202, 6.531, 8.099], [9.127, 11.804, 12.437], [8.38, 7.641, 13.936], [13.595, 5.915, 8.477], [4.286, 12.417, 2.841], [5.392, 9.129, 4.563], [6.304, 4.33, 14.449], [9.555, 1.393, 13.102], [6.217, 5.446, 2.812], [1.47, 14.309, 12.055], [2.513, 11.318, 14.361], [7.37, 6.471, 6.882], [14.424, 5.779, 14.869], [7.704, 11.745, 5.093], [4.936, 1.415, 2.241], [8.471, 9.939, 8.067], [2.092, 6.308, 3.435]]}}, "run_times": ["melt and quench on a learned NEP in LAMMPS, and an anneal on PET-MAD-S 1.6, 6 runs (98 to 102 atoms): 1,008 to 1,273 s each on 4 vCPUs (AMD EPYC).", "r²SCAN+rVV10 relaxation in VASP, 5 runs (98 to 102 atoms): 771 to 1,426 s each on 16 vCPUs (AMD EPYC, Intel Xeon).", "a step, with no result, 3 runs: 80 to 11,159 s each on 16 vCPUs (AMD EPYC, Intel Xeon).", "r²SCAN+rVV10 elastic constants in VASP, 5 runs (98 to 102 atoms): 903 to 1,296 s each on 16 vCPUs (AMD EPYC, Intel Xeon).", "HSE06 levels in VASP, 3 runs (98 to 102 atoms): 171 to 209 s each on 16 vCPUs (AMD EPYC, Intel Xeon).", "r²SCAN optical spectrum in VASP, 3 runs (98 to 102 atoms): 391 to 893 s each on 16 vCPUs (AMD EPYC, Intel Xeon)."]}